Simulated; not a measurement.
{"formula": "Ga2CrPuO8", "space_group": "Cmmm", "property": "electric field gradients and quadrupole couplings", "method": {"name": "r²SCAN+U (U = 1 eV on Cr and 1 eV on Pu)", "program": "dft", "known_error": "In our tests on 74 crystals, none a known magnet or with a U, 83 quadrupole couplings lay typically 10% from the measured ones, but small ones can be far off, and in four salts with nearly degenerate d orbitals Fe's Mössbauer splittings were mostly 1.6 to 3 times too large."}, "notes": ["The gradients are for atoms at rest. Vzz is the tensor's principal value of largest size. A coupling is the size of eQVzz/h, for the isotope's tabulated quadrupole moment Q (Stone, IAEA, INDC(NDS)-0833, 2021). A site's number counts its element's sites in the structure's order.", "Spin–orbit coupling is left out, which can move the gradients at and beside Pu. In our tests it moved some heavy elements' by next to nothing, and Bi's in Bi₂Se₃ by over half.", "The gradients are those of the magnetic state, whose order, uneven filling of the orbitals or slight distortion can give a site a gradient or an asymmetry that the structure's symmetry forbids. Where it makes a site's atoms differ, the largest is given. An NQR line leaves out the hyperfine field of that order, which would split it.", "The remaining notes are on the crystal's structure and ground state.", "In our tests on oxides, the gap in r²SCAN with a U missed measured ones by 0.5 eV on average, and was about as often too wide as too narrow.", "r²SCAN+U can choose the wrong magnetic order, or give one to a crystal that really has none."], "caution": "Some of these results are doubtful; see the notes after them.", "structure": {"cell": {"a": 6.438, "b": 6.553, "c": 6.143}, "sites": [["Ga", "4k", 0, 0, 0.236], ["Cr", "2b", 0.5, 0, 0], ["Pu", "2c", 0.5, 0, 0.5], ["O", "4g", 0.2068, 0, 0], ["O", "4h", 0.1841, 0, 0.5], ["O", "8n", 0, 0.3038, 0.2337]], "relaxed_in": "r²SCAN+U (U = 1 eV on Cr and 1 eV on Pu)", "starting_structure": "a calculated one from the Alexandria database"}, "values": {"sites": {"Ga": {"Vzz_1e21_V_per_m2": -2.41, "asymmetry": 0.35, "Vzz_axis": "along c", "isotope": "69Ga", "quadrupole_coupling_size_MHz": 9.94, "highest_NQR_line_MHz": 5.08}, "Cr": {"Vzz_1e21_V_per_m2": 6.27, "asymmetry": 0.99, "isotope": "53Cr", "quadrupole_coupling_size_MHz": 22.7, "highest_NQR_line_MHz": 13.1}, "Pu": {"Vzz_1e21_V_per_m2": null}, "O1": {"Vzz_1e21_V_per_m2": 3.65, "asymmetry": 0.89, "isotope": "17O", "quadrupole_coupling_size_MHz": 2.26, "highest_NQR_line_MHz": 0.609}, "O2": {"Vzz_1e21_V_per_m2": -4.34, "asymmetry": 0.26, "isotope": "17O", "quadrupole_coupling_size_MHz": 2.69, "highest_NQR_line_MHz": 0.795}, "O3": {"Vzz_1e21_V_per_m2": -6.67, "asymmetry": 0.2, "isotope": "17O", "quadrupole_coupling_size_MHz": 4.13, "highest_NQR_line_MHz": 1.23}}}, "ground_state": {"method": "r²SCAN+U", "program": "dft", "energy_above_hull_meV_per_atom": 137, "magnetic_order": "ferromagnetic", "kind_of_order_is_decided_in_this_method": false}, "notes_on_the_results": {"notes": ["In 10²¹ V/m², Vzz comes out as +55.2 (asymmetry 0.32) at Pu. That isn't given as a value, since the f shell may be partly filled, and this calculation can't be relied on for which of its orbitals are filled.", "By Löwdin's projections, Ga's p orbital along the axis of Vzz holds 0.43 electrons, and the two across it 0.42 each on average. These counts move charge from anions to cations, so they compare only between sites with like neighbours, and to about 0.03 electron. In our tests an imbalance of under 0.2 electron followed the gradient poorly.", "Where the asymmetry is near 1, Vzz's sign and axis say little.", "The remaining notes are on the crystal's structure and ground state.", "The ground state's moments on plutonium are the spins alone, without the orbital moments that spin–orbit coupling brings. The real moments on plutonium, and their order, may be quite different, or they may vanish.", "The magnetic order is undecided, since the lowest states are too close to rank with confidence.", "The gap depends on the order: in r²SCAN+U and on the same k-points, another state, with opposed spins and no net moment, has a gap that is 0.45 eV wider.", "The electrons with a U may settle in several states, and this is the lowest that a search found in this cell."]}, "run_times": {"this_property": ["r²SCAN+U single point with electric field gradients (12 atoms, 320 k-points, spin-polarised): 87 s on 4 vCPUs (Intel Xeon).", "r²SCAN+U single point (12 atoms, 320 k-points, spin-polarised): 89 s on 4 vCPUs (Intel Xeon).", "Together these used 12 vCPU-minutes."]}}